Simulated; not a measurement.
{"formula": "Rh2S3", "space_group": "R-3c", "property": "infrared spectrum", "method": {"name": "r²SCAN, from the harmonic vibrations at Γ and the Born charges", "program": "dft", "known_error": "In our tests of r²SCAN on 200 measured infrared and Raman lines of 41 crystals, half of the frequencies were within 1.6% and nine in ten within 7%, soft ones worst, but no intensity was compared with a measurement."}, "notes": ["By symmetry, the optical modes are 2A1g + 5Eg, seen in Raman spectra alone; 2A2u + 4Eu, seen in infrared spectra alone; and 2A1u + 3A2g, seen in neither.", "Only a few kinds of bond are examined in naming a mode's motion, so it may also stretch others.", "The lines are at their harmonic, transverse frequencies. Stability away from Γ wasn't calculated. Intensities are areas, averaged over directions and for a mole of the formula as it's written. A relative one has the largest as 100, and is null where symmetry forbids the line. Brackets give the direction of the field that is absorbed. Only the main shares of the kinetic energy are given."], "structure": {"cell": {"a": 5.98, "c": 15.823}, "sites": [["Rh", "12c", 0, 0, 0.1502], ["S", "18e", 0.3003, 0, 0.25]], "relaxed_in": "r²SCAN", "starting_structure": "a calculated one from the Materials Project"}, "values": {"infrared_active_lines": 6, "strongest_line_cm-1": 389, "its_intensity_km_per_mol": 200, "total_intensity_km_per_mol": 477, "highest_polar_longitudinal_frequency_cm-1": 393, "lines": [{"frequency_cm-1": 163, "symmetry": "A2g", "relative_intensity": null, "raman_active": false, "kinetic_energy": "Rh 92%"}, {"frequency_cm-1": 170, "symmetry": "Eu (⊥ c)", "relative_intensity": 4, "raman_active": false, "kinetic_energy": "Rh 95%"}, {"frequency_cm-1": 186, "symmetry": "Eg", "relative_intensity": null, "raman_active": true, "kinetic_energy": "Rh 87%"}, {"frequency_cm-1": 203, "symmetry": "A1g", "relative_intensity": null, "raman_active": true, "kinetic_energy": "Rh 89%"}, {"frequency_cm-1": 213, "symmetry": "Eg", "relative_intensity": null, "raman_active": true, "kinetic_energy": "Rh 90%"}, {"frequency_cm-1": 227, "symmetry": "A1u", "relative_intensity": null, "raman_active": false, "kinetic_energy": "Rh 99%"}, {"frequency_cm-1": 281, "symmetry": "Eg", "relative_intensity": null, "raman_active": true, "kinetic_energy": "S 82%, Rh 18%"}, {"frequency_cm-1": 294, "symmetry": "A2u (∥ c)", "relative_intensity": 33, "raman_active": false, "kinetic_energy": "S 99%"}, {"frequency_cm-1": 301, "symmetry": "Eu (⊥ c)", "relative_intensity": 73, "raman_active": false, "kinetic_energy": "S 96%"}, {"frequency_cm-1": 325, "symmetry": "A2g", "relative_intensity": null, "raman_active": false, "kinetic_energy": "S 93%"}, {"frequency_cm-1": 342, "symmetry": "Eg", "relative_intensity": null, "raman_active": true, "kinetic_energy": "S 100%", "motion": "stretches Rh–S"}, {"frequency_cm-1": 352, "symmetry": "A2u (∥ c)", "relative_intensity": 28, "raman_active": false, "kinetic_energy": "S 69%, Rh 31%", "motion": "stretches Rh–S"}, {"frequency_cm-1": 354, "symmetry": "A1g", "relative_intensity": null, "raman_active": true, "kinetic_energy": "S 89%", "motion": "stretches Rh–S"}, {"frequency_cm-1": 356, "symmetry": "Eu (⊥ c)", "relative_intensity": 0, "raman_active": false, "kinetic_energy": "S 93%", "motion": "stretches Rh–S"}, {"frequency_cm-1": 378, "symmetry": "Eg", "relative_intensity": null, "raman_active": true, "kinetic_energy": "S 95%", "motion": "stretches Rh–S"}, {"frequency_cm-1": 389, "symmetry": "Eu (⊥ c)", "relative_intensity": 100, "raman_active": false, "kinetic_energy": "S 74%, Rh 26%", "motion": "stretches Rh–S"}, {"frequency_cm-1": 407, "symmetry": "A1u", "relative_intensity": null, "raman_active": false, "kinetic_energy": "S 99%", "motion": "stretches Rh–S"}, {"frequency_cm-1": 425, "symmetry": "A2g", "relative_intensity": null, "raman_active": false, "kinetic_energy": "S 100%", "motion": "stretches Rh–S"}]}, "ground_state": {"method": "r²SCAN", "program": "dft", "energy_above_hull_meV_per_atom": 0, "magnetic_order": "none"}, "notes_on_the_results": {"notes": ["The Born charges, as means over directions and each element's atoms, are −1.14 for Rh and 0.76 for S. A line's dipole needn't follow from the mean Born charges, since their principal values run from 0.03 to 1.97 for S.", "The remaining notes are on the crystal's structure and ground state.", "At its size, the gap in r²SCAN is typically 20 to 40% too narrow, by our tests, and can be under half the real one."]}, "run_times": {"this_property": ["r²SCAN DFPT Γ-point phonons, permittivity and Born charges with their ground state (10 atoms, 162 k-points, further k-points of its own for the field's response): 61 s on 16 vCPUs (Intel Xeon)."]}}